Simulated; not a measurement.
{"film": "amorphous InGaZnO₄ of low density (5.53 g/cm³)", "defect": "one H in an oxygen vacancy", "method": "Plane-wave PAW DFT in VASP 6.6.1, with the potentials In_d, Ga_d_GW, Zn, O and H, at 450 eV, in a periodic amorphous cell of about 72 metal atoms, made self-consistent at the one k-point (¼, ¼, ¼). Each run begins with a rough one in PBEsol, which in a charged cell gives a BRMIX warning, as it starts from neutral atoms. Every run is a single point at a structure that r²SCAN relaxed in our DFT code, in a cell that a learned potential had quenched. A defect's structure is a minimum from a search about one site. It needn't be the lowest there, nor its charge the stable one. The cell has one defect for about 100 O, and a uniform background cancels any charge. Its O are matched to the perfect film's by the least movement, which also names any vacant site, and a distance from the defect is from the nearest of that site and its H. r²SCAN and LAK are meta-GGAs, and HSE06 is a screened hybrid. A hyperfine coupling, as ESR or ENDOR sees it, is between the cell's one unpaired electron and a nucleus, with the atoms at rest, scalar relativity and no spin–orbit coupling. It has an isotropic (Fermi contact) part and a dipolar one, and its principal values include both. The core's polarisation is included for O, and left out for the metals. The nuclear g-factors are 5.586 for ¹H, −0.758 for ¹⁷O, 1.231 for ¹¹⁵In, 1.344 for ⁶⁹Ga and 0.350 for ⁶⁷Zn, from PySCF's table. An atom's spin is that within its own sphere, so the atoms' spins add up to less than one, and H's small sphere holds only about 37% of a neutral H atom's. The spread is the share of the atoms over which the spin lies, by the participation ratio of their spins' sizes. The pattern's standard deviation is that in field of all the ESR lines together, resolved splittings included, from the couplings of all the cell's In, Ga and H, taken as those isotopes, over all directions, at a g of 2 and in a much greater field. It isn't one line's width, and where one nucleus gives most of it, ESR may see separate lines. In, Ga and Zn count as bonded to O within 2.65, 2.35 and 2.5 Å, and to H within 2.45, 2.2 and 2.25, and H to O within 1.3.", "film's_making": "The film is modelled by 8 cubic, periodic and stoichiometric cells of 168 atoms, with no surface and no hydrogen of their own. A learned potential cooled each from a melt, at 10 K/ps from 1,900 to 700 K, in a swollen box that it then released, which left it less dense, with wider voids. r²SCAN relaxed the cells to zero pressure, though a cube keeps a shear stress of about 1 GPa, and aged them: it put a vacancy (neutral, and +2) or a proton at each O, or a hydride beside each metal atom, relaxed, undid that and relaxed again, and kept any form that was over 0.04 eV lower with no O–O or metal–metal bond. A wider search can still find lower ones. A sputtered or ALD film isn't made so, and its structure may differ.", "known_errors": "Such a form is almost never the stable one, and many sites have none. Of about 2,100, 99% lay over the mean of the two neighbouring charges in HSE06, and a neutral H atom by 1.7 to 3.2 eV. In eight small radicals in r²SCAN, each element's largest principal values were on average within 3% of those of PySCF with all electrons. In another, whose spin lies in a p orbital of O, r²SCAN's isotropic part there was 50% too large, and HSE06's 4%. At a Zn with spin in its d shell, the core's term that is left out can exceed the isotropic coupling. In six defects' cells in r²SCAN, four k-points moved the largest isotropic coupling by at most 3%, though in three the gap closed, so a larger cell, which wasn't tried, might not hold the electron so. LAK's and HSE06's values are at r²SCAN's structure, and would differ at their own. No second code has repeated a film.", "lab_check": "Against the largest principal values at ten nuclei, of interstitial Zn in ZnSe, H in CaF₂, muonium in MgO and the radicals ZnH, GaO and InO, HSE06's median miss was 5%, with eight within 30%, which passes our bars of 15% and three quarters. r²SCAN's was 5%, and LAK's 6%. But the only Ga and In among them, in GaO and InO, were 46 and 68% too small in HSE06, 30 and 44% in r²SCAN, and 10 and 12% in LAK. We found no measured coupling of a vacancy, or in a film.", "series": "Hyperfine couplings: single H atoms in oxygen vacancies in amorphous InGaZnO₄ of low density (5.53 g/cm³)", "cell": {"name": "cell 2, site 116", "atoms_with_no_defect": "In24 Ga24 Zn24 O96", "side_Å": 12.94, "film's_density_g/cm³": 5.53}, "charge": "0", "hydrogen_is": "H on metal", "metals_about_the_vacant_site_in_the_perfect_film": "In2GaZn", "atoms_within_4_Å_of_the_defect_or_described_below,_by_their_numbers_in_this_cell,_xyz_in_Å": "the vacant site: -0.43 0.57 -0.23; H 167: 0.00 0.00 0.00; Zn 64: -1.25 -0.81 -0.58; In 10: 1.77 -0.96 0.10; In 19: -1.52 1.74 -1.52; O 159: 0.58 -2.74 0.14; O 112: 1.77 -0.88 -2.01; O 121: 2.63 1.13 -0.33; O 113: 0.57 2.61 1.54; O 88: -1.99 -1.91 0.89; O 107: 2.16 -0.07 2.02; Ga 27: 2.12 1.71 1.42; O 80: -1.58 0.46 2.86; O 103: -1.38 3.73 -0.88; O 82: -2.40 -1.70 -1.76; O 143: -0.52 2.06 -3.35; Zn 69: -1.04 3.77 1.01; Ga 33: -0.70 -3.07 1.50; Ga 41: 2.77 0.66 -2.22; Zn 54: -3.01 -0.77 2.09; Zn 71: 1.36 -1.28 3.34; Zn 60: -1.50 -2.77 -3.04; O 147: -3.25 2.54 -2.44", "electrons": "one more than O²⁻, OH⁻, H⁻ and H₂ need", "energy_over_the_mean_of_the_two_neighbouring_charges'_forms_in_HSE06_in_dft,_which_is_positive_if_this_form_is_never_the_stable_one_eV": 1.22, "spin's_spread": {"r²SCAN": 0.037, "LAK": 0.035, "HSE06": 0.031}, "atom_with_the_most_spin_in_its_sphere": {"r²SCAN": "In 19", "LAK": "In 19", "HSE06": "In 19"}, "nuclei,_which_are_any_H_and_the_atoms_with_the_most_spin_or_contact_density": [{"nucleus": "¹H of atom 167", "neighbours_(and_how_many_O_each_metal_has)": "Zn at 1.60 Å (2 O), In at 2.01 Å (5 O); nearest O at 2.81 and 2.82 Å", "spin_in_s,_p_and_d": {"r²SCAN": "0.052 0.001 0.000", "LAK": "0.050 0.001 0.000", "HSE06": "0.049 0.001 0.000"}, "isotropic_coupling_MHz": {"r²SCAN": 205, "LAK": 196, "HSE06": 190}, "principal_values_MHz": {"r²SCAN": [200, 202, 214], "LAK": [191, 192, 205], "HSE06": [185, 186, 199]}}, {"nucleus": "¹¹⁵In of atom 19", "neighbours": "O at 2.10, 2.11 and 2.11 Å; nearest metal Zn at 2.74 Å", "from_the_defect_Å": 2.06, "in_the_perfect_film": "O at 2.16, 2.19, 2.21, 2.21, 2.23 and 2.32 Å; nearest metal Zn at 3.04 Å", "moved_from_there_Å": 2.16, "spin_in_s,_p_and_d": {"r²SCAN": "0.156 0.100 -0.007", "LAK": "0.169 0.109 -0.013", "HSE06": "0.186 0.102 -0.003"}, "isotropic_coupling_MHz": {"r²SCAN": 4945, "LAK": 5342, "HSE06": 5264}, "principal_values_MHz": {"r²SCAN": [4847, 4850, 5138], "LAK": [5234, 5237, 5553], "HSE06": [5157, 5160, 5474]}}, {"nucleus": "¹⁷O of atom 147", "neighbours_(and_how_many_O_each_metal_has)": "Ga at 1.90 Å (5 O), Zn at 2.03 Å (5 O), In at 2.11 Å (3 O), Ga at 2.30 Å (5 O)", "from_the_defect_Å": 4.08, "in_the_perfect_film": "Ga at 1.87 Å (5 O), Zn at 1.92 Å (5 O), Ga at 1.93 Å (5 O)", "moved_from_there_Å": 0.15, "spin_in_s,_p_and_d": {"r²SCAN": "0.003 0.058 0.000", "LAK": "0.003 0.060 0.000", "HSE06": "0.003 0.056 0.000"}, "isotropic_coupling_MHz": {"r²SCAN": -26.5, "LAK": -28.1, "HSE06": -25.8}, "principal_values_MHz": {"r²SCAN": [-15.0, -15.2, -49.3], "LAK": [-16.9, -17.1, -50.3], "HSE06": [-14.4, -14.7, -48.3]}}, {"nucleus": "¹⁷O of atom 82", "neighbours_(and_how_many_O_each_metal_has)": "Zn at 1.88 Å (2 O), Zn at 1.90 Å (4 O), In at 2.14 Å (5 O)", "from_the_defect_Å": 3.37, "in_the_perfect_film": "Zn at 1.82 Å (3 O), Zn at 1.90 Å (4 O), In at 2.14 Å (5 O)", "moved_from_there_Å": 0.27, "spin_in_s,_p_and_d": {"r²SCAN": "0.004 0.051 0.000", "LAK": "0.004 0.054 0.000", "HSE06": "0.004 0.045 0.000"}, "isotropic_coupling_MHz": {"r²SCAN": -35.8, "LAK": -39.1, "HSE06": -32.5}, "principal_values_MHz": {"r²SCAN": [-25.7, -26.2, -55.5], "LAK": [-29.3, -29.7, -58.3], "HSE06": [-23.3, -23.7, -50.3]}}, {"nucleus": "⁶⁷Zn of atom 64", "neighbours": "O at 1.88 and 1.98 Å; H at 1.60 Å; nearest metal In at 2.74 Å", "from_the_defect_Å": 1.6, "in_the_perfect_film": "O at 1.82, 1.82 and 2.06 Å; nearest metal In at 3.04 Å", "moved_from_there_Å": 0.42, "spin_in_s,_p_and_d": {"r²SCAN": "-0.012 0.018 0.049", "LAK": "-0.016 0.016 0.049", "HSE06": "-0.011 0.022 0.042"}, "isotropic_coupling_MHz": {"r²SCAN": -56.1, "LAK": -72.1, "HSE06": -52.3}, "principal_values_MHz": {"r²SCAN": [-44.4, -55.2, -68.8], "LAK": [-60.1, -71.6, -84.7], "HSE06": [-40.1, -52.5, -64.2]}}, {"nucleus": "¹¹⁵In of atom 10", "neighbours": "O at 2.07, 2.11, 2.15, 2.15 and 2.29 Å; H at 2.01 Å; nearest metal Ga at 3.00 Å", "from_the_defect_Å": 2.01, "in_the_perfect_film": "O at 2.07, 2.10, 2.13, 2.16, 2.21 and 2.49 Å; nearest metal Ga at 3.01 Å", "moved_from_there_Å": 0.25, "spin_in_s,_p_and_d": {"r²SCAN": "0.010 0.014 0.010", "LAK": "0.010 0.015 0.008", "HSE06": "0.011 0.014 0.009"}, "isotropic_coupling_MHz": {"r²SCAN": 303, "LAK": 275, "HSE06": 287}, "principal_values_MHz": {"r²SCAN": [281, 284, 343], "LAK": [253, 255, 316], "HSE06": [265, 267, 328]}}, {"nucleus": "⁶⁷Zn of atom 60", "neighbours": "O at 1.90, 1.94, 2.03 and 2.09 Å; nearest metal In at 2.92 Å", "from_the_defect_Å": 4.38, "in_the_perfect_film": "O at 1.90, 1.94, 2.02 and 2.06 Å; nearest metal In at 2.92 Å", "moved_from_there_Å": 0.14, "spin_in_s,_p_and_d": {"r²SCAN": "0.002 0.001 0.002", "LAK": "0.001 0.001 0.002", "HSE06": "0.001 0.001 0.001"}, "isotropic_coupling_MHz": {"r²SCAN": 6.8, "LAK": 6.3, "HSE06": 4.9}, "principal_values_MHz": {"r²SCAN": [6.3, 6.3, 7.8], "LAK": [5.8, 5.9, 7.3], "HSE06": [4.5, 4.5, 5.6]}}], "ESR_pattern's_standard_deviation_mT": {"whole": {"r²SCAN": 508.6, "LAK": 549.1, "HSE06": 541.1}, "without_the_nucleus_that_adds_most": {"r²SCAN": 31.5, "LAK": 28.6, "HSE06": 29.8}}, "run_times": ["r²SCAN single point with spin, and hyperfine couplings, in VASP (168 atoms): 2,463 s on 16 vCPUs (Intel Xeon).", "LAK single point with spin, and hyperfine couplings, in VASP (168 atoms): 2,642 s on 16 vCPUs (AMD EPYC).", "HSE06 single point with spin, and hyperfine couplings, in VASP (168 atoms): 4,150 s on 32 vCPUs (AMD EPYC)."]}